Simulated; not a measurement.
{"material": "Two layers of MoSe₂, parallel, under a vertical pressure of 8 GPa", "series": ["Two layers of MoSe₂, parallel: the vertical pressure changes"], "method": "Plane-wave PAW DFT in VASP, with static nuclei and a dipole correction, for a free-standing stack. It's relaxed in r²SCAN+rVV10 at 380 eV and 12×12 k-points, and again in each of rev-vdW-DF2, optB86b-vdW and LDA, on that method's own lattice. The lattice is the lone layer's. HSE06-D3(BJ) gives single points on the r²SCAN+rVV10 structures, at 350 eV and 9×9 k-points. Levels are generalised Kohn–Sham ones, on the mesh and the lines of symmetry, or for HSE06 on its mesh and at the main method's edges and valleys. Spin–orbit coupling is left out unless it's named, and starts with spin were tried in r²SCAN+rVV10. Each layer's type of structure is assumed, and it may never have been made in that form. The whole upper layer is shifted along the cell's long diagonal, and at each shift only its mean place in the plane is held. Each stacking keeps its symmetry, which in the hollows is threefold. Barriers and stresses are read from a Fourier series through those energies and slopes. The pressure is a constant force on the outermost atoms, whose work the energies include. Real bilayers switch by moving their walls, so the barrier gives no coercive field. The FFT grids are set by hand, so that compared runs share them, and VASP warns wherever one is under its accurate size.", "definitions": "In the eclipsed stacking the facing anions lie over each other, and the hollow ones are a third and two thirds of the cell's long diagonal from it. A stacking's letters are its planes' sites from the bottom, with capitals for the anions and a space between layers. Two layers are parallel if the sites run the same way from the first plane of each to its second. The binding energy is against the layers alone on the same lattice, per area of one interface, and a spacing is between the facing planes of atoms. The potential's step is the electrostatic potential in the vacuum above less that below, and so is positive where the dipole points up. An electron's vacuum level is that much higher below than above. The polarisation is the dipole per area, which is ε₀ times the step. The moved electrons are those that cross the middle of a gap as the layers are put together.", "known_errors": ["Against measurements, r²SCAN+rVV10's mean absolute error, as a share of their mean, is 16% for the steps of BN's and four dichalcogenides' parallel stacks of 2 to 6 layers (chiefly Wang et al., arXiv:2108.07659, and Cao et al., arXiv:2407.20303; 14 values, mostly too low; 18% in changes between like cases, with 13 of 16 the right way; mark met); 2.8% for a BN bilayer's steps up to 1.7 GPa (arXiv:2609.30491; 5 values, mostly too high; 13% in changes between like cases, with 10 of 10 the right way; mark met); 6% for the splittings at K between the layers of WSe₂ (2 values; 36% in changes between like cases, with 1 of 1 the right way; mark met); 7% for bilayers' shear modes (10 values, mostly too low; 29% in changes between like cases, with 4 of 4 the right way; mark met); 6% for their breathing modes (7 values, mostly too low; 48% in changes between like cases, with 5 of 5 the right way; mark met); 51% for a shear wall's width in WS₂ (Weston et al., arXiv:1911.12664, who don't define it; 1 value, too high; mark missed); 0.3% for hexagonal layers' lattice constants, against their bulk crystals' (11 values, mostly too high; 2.2% in changes between like cases, with 53 of 53 the right way; mark met); 1.6% for the distances between layers' middles, against their bulk crystals' (13 values, mostly too high; 3.4% in changes between like cases, with 67 of 67 the right way; mark met). The marks are our own, and were set beforehand.", "Barriers and binding energies weren't checked against measurements. In an early sample of these bilayers, the bridge's energy differs from the RPA's by 6% (40 cases, and 30% at worst) in r²SCAN+rVV10, and by 77% (40 cases, mostly above, and 124% at worst) in HSE06-D3(BJ). Neither the RPA nor HSE06-D3(BJ) has its own spacings, on which that energy depends steeply.", "The LDA has no long-range dispersion. Its binding energies in an early sample of bilayers differ from r²SCAN+rVV10's by 34% (144 cases, mostly below, and 50% at worst).", "In an early sample, Quantum ESPRESSO differs from VASP by 7% (47 cases, mostly below, and at worst −9.9 against +1.9 mV) in the step, and 11% (56 cases, mostly below, and 18% at worst) in the bridge's energy. Each such percentage is the sum of the differences' sizes over the sum of the values'. A later case can differ by more than the sample's worst.", "A Janus layer's own step differs between the codes through Quantum ESPRESSO's potentials, which were made for PBE. In one MoSSe layer its step is 11% under VASP's with PseudoDojo's and 5% over with SG15's, while harder potentials move VASP's by under 2%.", "Band edges and gaps weren't checked against measurements. These methods' gaps, HSE06's included, are usually under a free layer's quasiparticle gap."], "layers_from_the_bottom": [{"layer": "MoSe₂", "structure": "trigonal prismatic (H)", "r²SCAN+rVV10": {"own_lattice_constant_A": 3.302, "strain_percent": 0.0, "size_of_its_own_step_V": 0.0}}], "symmetry": "The two hollow stackings are each other's mirror images, with the same energy and opposite dipoles. So only the first is listed, and the bridge and the eclipsed stacking have no vertical dipole.", "lattice_constant_A": {"r²SCAN+rVV10": 3.302, "rev-vdW-DF2": 3.294, "optB86b-vdW": 3.291, "LDA": 3.244}, "stackings": {"first hollow": {"sites": "AbA BcB", "spacing_A": {"r²SCAN+rVV10": 2.71, "rev-vdW-DF2": 2.645, "optB86b-vdW": 2.649, "LDA": 2.577}, "potential's_step_mV": {"r²SCAN+rVV10": -124.5, "rev-vdW-DF2": -124.9, "optB86b-vdW": -123.7, "LDA": -140.5, "HSE06-D3(BJ)": -126.5}, "upward_force_left_on_the_upper_layer_eV_per_A_per_cell": {"HSE06-D3(BJ)": -0.282}, "electrons_moved_up_1e12_per_cm2": {"r²SCAN+rVV10": [4.82]}, "rise_of_the_mean_potential_at_the_atoms_between_the_layers_mV": {"r²SCAN+rVV10": -118.8, "rev-vdW-DF2": -118.6, "rev-vdW-DF2 with spin–orbit coupling": -118.3, "optB86b-vdW": -117.3, "LDA": -132.4, "HSE06": -121.6}, "shear_mode_of_rigid_layers_per_cm": {"r²SCAN+rVV10": 32.4, "rev-vdW-DF2": 34.3, "optB86b-vdW": 34.1, "LDA": 36.8}, "breathing_mode_of_rigid_layers_per_cm": {"r²SCAN+rVV10": 57.9, "rev-vdW-DF2": 59.7, "optB86b-vdW": 59.4, "LDA": 61.9}, "gap_eV": {"r²SCAN+rVV10": 0.714, "rev-vdW-DF2": 0.662, "rev-vdW-DF2 with spin–orbit coupling": 0.649, "optB86b-vdW": 0.677, "LDA": 0.548, "HSE06": 1.049}, "valence_and_conduction_edges_against_the_vacuum_above_eV": {"r²SCAN+rVV10": [-4.925, -4.211], "rev-vdW-DF2": [-4.898, -4.236], "rev-vdW-DF2 with spin–orbit coupling": [-4.891, -4.242], "optB86b-vdW": [-4.857, -4.179], "LDA": [-4.81, -4.262], "HSE06": [-5.082, -4.033]}, "their_places": {"r²SCAN+rVV10": ["Γ, with 46% and 54% on the layers from the bottom", "K, with 100% and 0% on the layers from the bottom"], "rev-vdW-DF2 with spin–orbit coupling": ["Γ, with 46% and 54% on the layers from the bottom", "0.56 of the way from Γ to K, with 66% and 34% on the layers from the bottom"], "HSE06": ["Γ, with 46% and 54% on the layers from the bottom", "K, with 100% and 0% on the layers from the bottom"]}, "splitting_of_the_top_two_filled_levels_at_K_meV": {"r²SCAN+rVV10": 144.0, "rev-vdW-DF2": 149.0, "rev-vdW-DF2 with spin–orbit coupling": 151.0, "optB86b-vdW": 147.0, "LDA": 173.0, "HSE06": 151.0}}, "bridge": {"sites": "midway between the hollows", "energy_over_the_first_hollow_meV_per_cell": {"r²SCAN+rVV10": 61.28, "LDA": 74.95, "HSE06-D3(BJ)": 83.27}, "spacing_A": {"r²SCAN+rVV10": 2.801, "LDA": 2.684}, "upward_force_left_on_the_upper_layer_eV_per_A_per_cell": {"HSE06-D3(BJ)": -0.252}}, "eclipsed": {"sites": "AbA AbA", "energy_over_the_first_hollow_meV_per_cell": {"r²SCAN+rVV10": 342.69, "rev-vdW-DF2": 357.45, "optB86b-vdW": 353.44, "LDA": 374.39, "HSE06-D3(BJ)": 442.27}, "spacing_A": {"r²SCAN+rVV10": 3.281, "rev-vdW-DF2": 3.239, "optB86b-vdW": 3.242, "LDA": 3.211}, "upward_force_left_on_the_upper_layer_eV_per_A_per_cell": {"HSE06-D3(BJ)": -0.179}}}, "sliding_between_the_hollows": {"change_in_the_step_from_the_first_to_the_second_mV": {"r²SCAN+rVV10": 249.0, "rev-vdW-DF2": 249.7, "optB86b-vdW": 247.3, "LDA": 281.0, "HSE06-D3(BJ)": 253.0}, "half_the_change_in_polarisation_pC_per_m": {"r²SCAN+rVV10": 1.102, "rev-vdW-DF2": 1.105, "optB86b-vdW": 1.095, "LDA": 1.244, "HSE06-D3(BJ)": 1.12}, "methods_agree_on_that_change's_sign": "yes", "barrier_from_the_lower_hollow_meV_per_cell": {"r²SCAN+rVV10": 61.28, "LDA": 74.95}, "barrier_from_the_lower_hollow_meV_per_A2": {"r²SCAN+rVV10": 6.489, "LDA": 8.223}, "largest_shear_stress_out_of_the_lower_hollow_MPa": {"r²SCAN+rVV10": 1698.0, "rev-vdW-DF2": 1887.0, "optB86b-vdW": 1872.0, "LDA": 2196.0}}, "lone_wall_between_opposite_domains": {"model": "These are worked out from each method's sliding curve and the layer's stiffness, by the continuum Frenkel–Kontorova model of two flat sheets that share the strain, and not from a cell with a wall in it. A shear wall runs along the slip, and a tensile one across it. The width is the slip over its steepest gradient.", "layer's_C11_and_C12_N_per_m": {"r²SCAN+rVV10": [121.0, 28.0], "rev-vdW-DF2": [115.6, 25.0], "optB86b-vdW": [116.4, 25.3], "LDA": [124.4, 26.0]}, "shear_wall's_energy_eV_per_nm": {"r²SCAN+rVV10": 1.728, "rev-vdW-DF2": 1.791, "optB86b-vdW": 1.787, "LDA": 1.969}, "shear_wall's_width_nm": {"r²SCAN+rVV10": 2.02, "rev-vdW-DF2": 1.89, "optB86b-vdW": 1.9, "LDA": 1.81}, "tensile_wall's_energy_eV_per_nm": {"r²SCAN+rVV10": 2.787, "rev-vdW-DF2": 2.861, "optB86b-vdW": 2.856, "LDA": 3.132}, "tensile_wall's_width_nm": {"r²SCAN+rVV10": 3.25, "rev-vdW-DF2": 3.01, "optB86b-vdW": 3.04, "LDA": 2.88}}, "r²SCAN+rVV10_along_the_long_diagonal": {"shift_from_the_eclipsed_stacking_A": [0.0, 0.953, 1.907, 2.383, 2.86], "energy_meV_per_cell": [342.69, 198.55, 0.0, 33.86, 61.28], "spacing_A": [3.281, 3.023, 2.71, 2.759, 2.801], "potential's_step_mV": [0.0, -27.4, -124.5, -84.5, 0.0]}, "r²SCAN+rVV10_structure_in_the_first_hollow": {"cell_A": [[2.8598, -1.6511, 0.0], [2.8598, 1.6511, 0.0], [0.0, 0.0, 24.0]], "fractional_positions": {"Se": "0.0000 0.0000 0.3072; 0.0000 0.0000 0.4436; 0.3333 0.3333 0.5565; 0.3333 0.3333 0.6928", "Mo": "0.3333 0.3333 0.3752; 0.6667 0.6667 0.6247"}}, "run_times": ["r²SCAN+rVV10 relaxation in VASP, 5 runs (3 to 6 atoms): 43 to 384 s each on 8 vCPUs (AMD EPYC, Intel Xeon).", "r²SCAN+rVV10 relaxation in VASP, 6 runs (3 to 6 atoms): 89 to 565 s each on 16 vCPUs (AMD EPYC, Intel Xeon).", "r²SCAN+rVV10 single point and bands in VASP (6 atoms): 115 s on 16 vCPUs (Intel Xeon).", "r²SCAN+rVV10 single points in VASP (6 atoms): 629 s on 8 vCPUs (AMD EPYC).", "rev-vdW-DF2 relaxation in VASP, 9 runs (3 to 6 atoms): 32 to 498 s each on 8 vCPUs (AMD EPYC).", "rev-vdW-DF2 single point and bands in VASP (6 atoms): 76 s on 8 vCPUs (AMD EPYC).", "rev-vdW-DF2 single point and bands with spin–orbit coupling in VASP (6 atoms): 209 s on 16 vCPUs (Intel Xeon).", "rev-vdW-DF2 single points in VASP (6 atoms): 279 s on 8 vCPUs (AMD EPYC).", "optB86b-vdW relaxation in VASP, 9 runs (3 to 6 atoms): 19 to 541 s each on 8 vCPUs (AMD EPYC).", "optB86b-vdW single point and bands in VASP (6 atoms): 77 s on 8 vCPUs (AMD EPYC).", "optB86b-vdW single points in VASP (6 atoms): 204 s on 8 vCPUs (AMD EPYC).", "LDA relaxation in VASP, 9 runs (3 to 6 atoms): 19 to 238 s each on 8 vCPUs (AMD EPYC, Intel Xeon).", "LDA single point and bands in VASP (6 atoms): 63 s on 8 vCPUs (AMD EPYC).", "LDA single points in VASP (6 atoms): 186 s on 8 vCPUs (AMD EPYC).", "HSE06-D3(BJ) single point in VASP, 3 runs (6 atoms): 460 to 1,226 s each on 32 vCPUs (AMD EPYC, Intel Xeon).", "r²SCAN+rVV10 single points with spin in VASP (6 atoms): 399 s on 8 vCPUs (AMD EPYC).", "r²SCAN+rVV10 single points of the layers, together and alone, in VASP (6 atoms): 240 s on 8 vCPUs (AMD EPYC)."]}